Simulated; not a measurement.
{"film": "amorphous In–Ga–Zn oxide (In:Ga:Zn = 2:1:1)", "defect": "one H in an oxygen vacancy", "method": "Plane-wave PAW DFT in VASP 6.6.1, with the potentials In_d, Ga_d_GW, Zn, O and H, at 450 eV, in a periodic amorphous cell of about 72 metal atoms, made self-consistent at the one k-point (¼, ¼, ¼). Each run begins with a rough one in PBEsol, which in a charged cell gives a BRMIX warning, as it starts from neutral atoms. Every run is a single point at a structure that r²SCAN relaxed in our DFT code, in a cell that a learned potential had quenched. A defect's structure is a minimum from a search about one site. It needn't be the lowest there, nor its charge the stable one. The cell has one defect for about 100 O, and a uniform background cancels any charge. Its O are matched to the perfect film's by the least movement, which also names any vacant site, and a distance from the defect is from the nearest of that site and its H. r²SCAN and LAK are meta-GGAs, and HSE06 is a screened hybrid. A quadrupole coupling, as NMR sees it, is C_Q = eQV_zz/h, where V_zz is the largest principal value in size of the electric field gradient at the nucleus, with the atoms at rest and no spin. η is that tensor's asymmetry, from 0 to 1, and near 1 the sign of C_Q means little. Q is 2.85783 for ²H, −25.58 for ¹⁷O, 772 for ¹¹⁵In, 107 for ⁷¹Ga and 122 for ⁶⁷Zn, in mb (Pyykkö, Mol. Phys. 116, 1328, 2018), the last good to 8%. The cores are frozen, so their polarisation is left out. The atoms described are any H, any hydroxyl's O, the nearest metal to any H on metal and, where electrons are trapped, the nearby metal or pair of metals whose spheres gain most s electrons in r²SCAN. Beside an H, those must also match the metals that hold the electrons in our DFT code. If that leaves no O or no metal, the most changed one is added, which is that within 4 Å whose 1s level the defect moves most, up or down. In, Ga and Zn count as bonded to O within 2.65, 2.35 and 2.5 Å, and to H within 2.45, 2.2 and 2.25, and H to O within 1.3.", "film's_making": "The film is modelled by 8 cubic, periodic and stoichiometric cells of 171 atoms, with no surface and no hydrogen of their own. A learned potential cooled each from a melt, at 10 K/ps from 1,900 to 700 K, at no pressure. r²SCAN relaxed the cells to zero pressure, though a cube keeps a shear stress of about 1 GPa, and aged them: it put a vacancy (neutral, and +2) or a proton at each O, or a hydride beside each metal atom, relaxed, undid that and relaxed again, and kept any form that was over 0.04 eV lower with no O–O or metal–metal bond. A wider search can still find lower ones. A sputtered or ALD film isn't made so, and its structure may differ.", "known_errors": "Against PySCF's r²SCAN with all electrons in 11 small molecules, the gradients at In, Ga and Zn were on average 10 to 12% too small with the usual potentials, and 2 to 4% with semicore ones, which free the next s and p shells. With either they were about 4% too small at O, and 3% too large at H. In four cells of amorphous InGaZnO₄, semicore potentials raised In's by 10%, Ga's by 9% and Zn's by 4%. No value here is corrected for that. In five defects' cells with the usual potentials, a cutoff of 600 eV or four k-points moved an element's in r²SCAN by under 1% on average. No larger cell was tried, and no second code has repeated a film.", "lab_check": "Against seven measured couplings of Zn, Ga and O in crystalline oxides and hydroxides, r²SCAN's median miss was 20%, which misses our bar of 15%, LAK's 20% and HSE06's 18%. r²SCAN's were 20 to 26% too small at three Ga, 43% at the one Zn, and up to 17% too large at three O. With semicore potentials, which we tried afterwards, its median miss was 18%. We found none at In or H, or in a film.", "series": "Quadrupole couplings: single H atoms in oxygen vacancies in amorphous In–Ga–Zn oxide (In:Ga:Zn = 2:1:1)", "cell": {"name": "cell 5, site 77", "atoms_with_no_defect": "In36 Ga18 Zn18 O99", "side_Å": 13.19, "film's_density_g/cm³": 6.1}, "charge": "−1", "hydrogen_is": "H on metal", "metals_about_the_vacant_site_in_the_perfect_film": "In2Zn2", "atoms_within_4_Å_of_the_defect_or_described_below,_by_their_numbers_in_this_cell,_xyz_in_Å": "the vacant site: -0.89 -0.36 -0.27; H 170: 0.00 0.00 0.00; Zn 68: -0.50 -1.66 0.26; In 24: -0.88 1.06 1.43; In 13: -2.87 -1.00 -0.80; Zn 60: -0.46 0.41 -2.45; In 25: 2.11 1.33 -0.41; O 151: 0.79 0.19 2.44; O 143: -2.01 2.15 -0.07; O 119: 0.58 1.86 -1.94; O 93: -2.34 0.34 -2.51; O 74: 0.72 2.62 0.72; O 84: 2.70 -0.63 -0.61; O 124: 0.69 -2.87 -0.54; O 158: -2.49 -0.06 2.36; O 96: -0.79 -2.33 2.16; O 111: 0.77 -0.83 -3.23; Zn 57: -2.83 -2.17 2.09; O 83: -4.32 0.60 -0.25; Ga 48: 0.22 -1.28 3.37; In 3: -0.54 3.44 -1.00; O 130: -3.43 -2.88 0.31; In 5: 2.13 -2.26 -1.95; Zn 56: 2.77 0.27 2.55; In 10: -3.52 2.02 -1.67", "about_this_form": ["A wider search in r²SCAN has since found a lower form at this site and charge.", "In r²SCAN this form's highest filled level lies over the conduction edge or within 0.3 eV of it, so in a larger cell the band may take its electrons.", "Its H is bonded as at charge +1, and metals nearby trap the two further electrons. Except in Ga-rich films with no In, such forms nearly always lie over their site's form at +1 in HSE06, even with the Fermi level at the conduction edge."], "nuclei": [{"nucleus": "²H of atom 170", "is": "an H on metal", "neighbours_(and_how_many_O_each_metal_has)": "Zn at 1.76 Å (2 O), In at 1.98 Å (5 O); nearest O at 2.57 and 2.75 Å", "C_Q_MHz": {"r²SCAN": -0.03, "LAK": -0.032, "HSE06": -0.032}, "η": {"r²SCAN": 0.87, "LAK": 0.83, "HSE06": 0.86}}, {"nucleus": "¹⁷O of atom 84", "is": "the most changed O within 4 Å", "neighbours_(and_how_many_O_each_metal_has)": "Zn at 1.99 Å (4 O), In at 2.06 Å (5 O), In at 2.18 Å (6 O)", "from_the_defect_Å": 2.84, "in_the_perfect_film": "Zn at 2.09 Å (4 O), In at 2.11 Å (5 O), Zn at 2.27 Å (5 O), In at 2.28 Å (6 O)", "moved_from_there_Å": 0.42, "in_the_perfect_film_in_r²SCAN": {"C_Q_MHz": -4.35, "η": 0.32}, "C_Q_MHz": {"r²SCAN": -5.37, "LAK": -4.99, "HSE06": -5.63}, "η": {"r²SCAN": 0.98, "LAK": 0.94, "HSE06": 0.98}}, {"nucleus": "⁶⁷Zn of atom 68", "is": "a metal with a share of the trapped electrons", "neighbours": "O at 1.88 and 2.03 Å; H at 1.76 Å; nearest metal In at 2.68 Å", "from_the_defect_Å": 1.47, "in_the_perfect_film": "O at 1.88, 1.99, 2.06, 2.23 and 2.27 Å; nearest metal Ga at 2.85 Å", "moved_from_there_Å": 1.03, "s_electrons_gained_in_r²SCAN": 0.08, "in_the_perfect_film_in_r²SCAN": {"C_Q_MHz": -25.0, "η": 0.23}, "C_Q_MHz": {"r²SCAN": -17.2, "LAK": -17.4, "HSE06": -17.8}, "η": {"r²SCAN": 0.86, "LAK": 0.81, "HSE06": 0.76}}, {"nucleus": "¹¹⁵In of atom 13", "is": "a metal with a share of the trapped electrons", "neighbours": "O at 2.23, 2.23, 2.23 and 2.25 Å; nearest metal Zn at 2.68 Å", "from_the_defect_Å": 2.15, "in_the_perfect_film": "O at 2.10, 2.13, 2.17, 2.22, 2.27 and 2.37 Å; nearest metal Zn at 2.99 Å", "moved_from_there_Å": 0.17, "s_electrons_gained_in_r²SCAN": 0.2, "in_the_perfect_film_in_r²SCAN": {"C_Q_MHz": -225, "η": 0.63}, "C_Q_MHz": {"r²SCAN": 323, "LAK": 327, "HSE06": 342}, "η": {"r²SCAN": 0.7, "LAK": 0.78, "HSE06": 0.74}}], "other_atoms_within_4_Å": {"columns": "the atom (and its neighbours), its distance from the defect in Å, C_Q in MHz in the perfect film in r²SCAN, the same here in r²SCAN, LAK and HSE06, and η here in r²SCAN", "rows": ["In 24 (5 O and 1 H, was 6 O) 1.98 -135 -127 -125 -133 0.40", "Zn 60 (3 O, was 4 O) 2.35 17.3 54.3 55.3 54.7 0.23", "In 25 (5 O) 2.53 -156 -197 -196 -210 0.54", "O 151 (InGaZn, was InGaZn2) 2.57 1.90 5.69 5.31 5.93 0.17", "O 143 (In4) 2.75 1.71 1.97 1.88 2.01 0.76", "O 119 (In3Zn) 2.75 1.60 1.36 1.29 1.35 0.35", "O 93 (In2Zn2) 2.76 0.94 -2.00 -1.97 -2.14 0.80", "O 74 (In3Ga) 2.81 -3.43 -3.69 -3.51 -3.80 0.47", "O 124 (InGaZn) 2.98 3.66 5.38 4.95 5.64 0.32", "O 158 (In2Zn2) 3.09 1.62 -2.18 -2.07 -2.31 0.77", "O 96 (InGaZn2) 3.13 1.24 -1.96 -1.80 -2.03 0.80", "O 111 (In2GaZn) 3.42 -3.98 -3.78 -3.64 -3.86 0.38", "Zn 57 (5 O, was 4 O) 3.55 12.7 15.3 15.6 15.7 0.44", "O 83 (In3) 3.56 3.79 3.32 3.18 3.43 0.61", "Ga 48 (4 O) 3.61 -18.2 16.7 16.7 17.1 0.12", "In 3 (6 O) 3.62 -242 209 209 220 0.86", "O 130 (In2Zn2) 3.62 0.90 2.69 2.63 3.08 0.58", "In 5 (6 O) 3.67 209 179 177 188 0.93", "Zn 56 (4 O) 3.78 -12.4 -13.5 -13.8 -14.0 0.63", "In 10 (6 O) 3.81 -85 -94 -92 -98 0.33"]}, "run_times": ["r²SCAN ground state, with core levels and field gradients, in VASP, 2 runs (171 atoms): 862 to 950 s each on 16 vCPUs (AMD EPYC).", "LAK ground state, with core levels and field gradients, in VASP (171 atoms): 672 s on 16 vCPUs (Intel Xeon).", "HSE06 ground state, with core levels and field gradients, in VASP (171 atoms): 3,885 s on 16 vCPUs (AMD EPYC)."]}